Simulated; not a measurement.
{"formula": "V3Al", "space_group": "Pm-3n", "property": "Raman spectrum", "method": {"name": "harmonic modes at Γ, from force constants by displacements in r²SCAN", "program": "The DFT code, with our own scripts for the modes and their symmetries", "known_error": "In our tests on 8 metals, half of 23 measured Raman lines were met within 2.1%, but three were 13 to 15% off."}, "notes": ["The lines' areas aren't calculated.", "The magnetic order has less symmetry than the atoms, and the modes are averaged over its domains, so any splitting that it causes is left out.", "Scattering by magnons is left out.", "The k-points can move a metal's low modes far: in our tests a denser mesh raised one by half in one metal, and made a large imaginary one real in another.", "The remaining notes are on the crystal's structure and ground state.", "A real form can lie above another if it is made at high pressure or temperature. DFT can also misrank two forms, as r²SCAN puts rutile above anatase, and hcp Co above bcc.", "r²SCAN can give a metal moments that are too large, or that the real one lacks, and can choose the wrong order."], "caution": "Some of these results are doubtful; see the notes after them.", "values": {"lines_allowed_by_symmetry": 2, "strongest_line_cm-1": null, "strongest_line_percent_of_area": null, "strongest_line_efficiency_1e-9_per_cm_per_sr": null, "total_efficiency_1e-9_per_cm_per_sr": null, "lines": [{"frequency_cm-1": 185, "symmetry": "Eg", "kinetic_energy_and_motion": "V 100%"}, {"frequency_cm-1": 200, "symmetry": "T2g", "kinetic_energy_and_motion": "V 100%"}], "optical_modes_by_where_symmetry_allows_them": {"Raman": "Eg + T2g", "infrared": "2T1u", "neither Raman nor infrared": "A2g + T1g + 2T2u"}}, "structure": {"cell": {"a": 4.843}, "sites": [["V", "6c", 0.25, 0, 0.5], ["Al", "2a", 0, 0, 0]], "relaxed_in": "r²SCAN", "starting_structure": "a calculated one from the Materials Project"}, "ground_state": {"method": "r²SCAN", "program": "dft", "energy_above_hull_meV_per_atom": 96, "magnetic_order": "antiferromagnetic"}, "notes_on_the_results": {"notes": ["In r²SCAN the crystal has no gap, so any laser would be in resonance.", "A separate calculation of its harmonic spectrum, by frozen waves, found no imaginary mode at its own wavevectors.", "The remaining notes are on the crystal's structure and ground state.", "The crystal lies 96 meV per atom above another structure of this formula, one from our own calculations in space group Fm-3m.", "In its magnetic order, a distortion strains the crystal by up to 0.9% and shifts atoms by up to 0.06 Å, which is averaged out in the structure that is given."]}, "run_times": {"this_property": ["r²SCAN finite-difference Γ-point phonons with their ground state (8 atoms, 864 k-points, spin-polarised): 11 min on 16 vCPUs (AMD EPYC)."]}}